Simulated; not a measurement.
{"title": "HI splitting its H–I bond, from starts over Al and NH, on AlN(10-10), with one OH on each top Al and one H on each top N", "sort": "an etchant's dissociation", "process": "chemical etching, by neutral molecules or atoms in a vacuum, with no ions, light or solvent", "equation": "*NH + HI(g) → I (held as an anion, with a Bader charge of -0.7, near the surface but with no covalent bond to it) + *NH–H", "notation": "A star marks an atom that is bound to the rest of the solid, a dot a dangling bond, and (g) one molecule or atom in the gas.", "surface": "AlN(10-10), with one OH on each top Al and one H on each top N.", "molecules": ["HI, hydrogen iodide"], "series": [{"series": "A molecule parts over two of the surface's atoms (the proton's relay: none; the surface: AlN(10-10), with one OH on each top Al and one H on each top N; the atoms to which its halves are drawn: Al and NH)", "what_changes": "the etchant", "here": "HI"}, {"series": "A molecule parts over two of the surface's atoms (the etchant: HI; the proton's relay: none; the atoms to which its halves are drawn: a cation and NH)", "what_changes": "the surface and its site", "here": "AlN(10-10), with one OH on each top Al and one H on each top N; Al and NH"}], "method": {"slab": "The slab was cut from the bulk crystal, with 4 bilayers and the same ending on its back. That and the lowest 2 bilayers are held. The best arrangements from annealing with the learned potential PET-MAD-S were at most 0.01 eV lower in DFT. For this record DFT relaxed all but the 66 held atoms of the slab's 132 (Al₄₈N₄₈H₂₄O₁₂), in a periodic cell of 10.56 by 9.95 Å at 118° (0.93 nm²) that is 27.5 Å high. The cell's sides and the held atoms' places were set beforehand, with our DFT code, another plane-wave PAW code.", "dft": "Plane-wave PAW DFT in VASP 6.6.1, with a cutoff of 500 eV, the Γ point alone, Gaussian smearing of 0.01 eV and a dipole correction. Each gas is one molecule in a box, at the same cutoff. The PAW datasets are VASP's Al, H_GW, I, N_GW_new and O_GW_new, whose projectors are applied in real space on slabs. Structures were converged on r²SCAN+rVV10's own forces, to 0.03 eV/Å unless a doubt says otherwise, by our optimiser, in which a learned potential only chooses the next point. Each energy is then a single point from a fresh start, with its total moment held at a whole number. Where a closed shell on a slab had orbitals that polarise easily, or a narrow gap, a start with opposed moments was tried too, and a triplet if that won, if the gap was narrow or, in r²SCAN+rVV10, if one atom had filled and empty levels close together. A molecule with a small gap was tried at other total moments. Other methods began from r²SCAN+rVV10's moments, and on a slab kept an open shell's total. The lowest state is given, and that search can miss a lower one. The values in HSE06-D3(BJ), rev-vdW-DF2 and RPBE are such single points on r²SCAN+rVV10's structures, and not those methods' own minima or saddles. RPBE has no dispersion term, so can put a state that dispersion binds, as it does a large adsorbed molecule, far too high. Short launches in RPBE start each run, seed its spins, and print the charges of r²SCAN+rVV10's orbitals, which they then hold still. Their energies and forces, of which VASP can warn, aren't used. HSE06's exact exchange is on VASP's coarser grid (PRECFOCK = Fast), which by an estimate puts about 1% of such cases off by 0.02 to 0.05 eV, or over 10% of a small value.", "search": "Paths were searched with the potential PET-MAD (PET-MAD-S 1.6, learned from r²SCAN without spin), with D3(BJ) added. From 6 choices of reacting atoms it relaxed 240 poses with the bonds half made, tried to climb from 6 of them to saddles, and drove the bonds from 78 other starts, and found 0 paths. The choices were of these sorts: over two bonded atoms; over two atoms that aren't bonded. A path, or another reaction altogether, may exist. Beside those counts, a second search from 27 new starts, with another learned potential, offered DFT no further path.", "zero_point_terms": "They are harmonic, from the vibrations of 11 atoms at and around the reacting bonds, with all the others held. DFT's are from central differences of 0.03 Å, which soften the turning of an X–H, so that a free H₂'s or HF's reads up to about 200i cm⁻¹. "}, "known_errors": ["This sort of step hasn't been checked against measurements. Where 17 saddles from the same search were set against experiments, mostly for small molecules on silicon and metals, r²SCAN+rVV10's energy from the gas was off by 0.38 eV on average (70% of their mean size), and too low in 16. These checks, and any counts of repeated searches, are from calculations in our DFT code, another code. The quickest 26 of 28 steps that were searched afresh in both codes had the same sort of outcome, though in one a search found only a part of the path. Their r²SCAN+rVV10 barriers and other energies differed by a mean 0.018 eV (under 2%), and by at most 0.05 eV but for two reaction energies (0.13 and 0.28 eV), whose searches probably found different products. The other 2 weren't compared.", "In a random 44 steps with a whole barrier, a harder search from another seed moved that by a mean 0.04 eV (3%), and lowered no highest saddle by over 0.05 eV, but in two it found only a barrier 0.3 or 0.5 eV (5 or 48%) higher. Of eight with a partial or stray path, it lowered one by 1.05 eV (75% of those barriers' mean). Of 11 with no barrier, it gave a saddle in one. ", "Energies are electronic ones, extrapolated to no smearing, with no zero-point, thermal or entropy terms and no spin–orbit coupling. They hold for this slab and coverage, and the slab's size wasn't varied for this case."], "doubts": ["Some of these results are doubtful; see the notes after them."], "reacting_bonds": {"mechanism_searched": "The molecule's I is drawn towards Al, but may end elsewhere. Its H goes to NH.", "where_the_product's_search_began": "over two bonded atoms", "bonds_to_form": ["N92–H134"], "bonds_to_break": ["I133–H134"], "pairs_that_the_search_drew_together": ["Al73–I133"]}, "outcome": "No path for this step was found, so the barrier is unknown. The search ended thus: “The search with the potential found no path.” The product is the lowest that a separate search with the potential found, relaxed by DFT.", "values": [{"quantity": "barrier", "definition": "No path was found.", "eV": null}, {"quantity": "reaction energy, with further reactions", "definition": "The energy of the surface after the step less that of the reactants apart. It's negative where the step releases energy. It isn't that of the equation as written, since other bonds have changed too (in the surface after the step, N92–H110 parted).", "eV": {"r²SCAN+rVV10": -0.93, "HSE06-D3(BJ)": -1.08, "rev-vdW-DF2": -0.82, "RPBE": -0.18}, "agreement": "The slab's 3 methods with dispersion agree on the sign, and span 0.26 eV, or 28% of r²SCAN+rVV10's value. RPBE, without dispersion, has the same sign as r²SCAN+rVV10.", "zero_point_term_to_add_eV": {"r²SCAN+rVV10": 0.13}}], "states": {"about": "All of these are r²SCAN+rVV10's, unless a key names another method. An atom's number is its place in the cell, and a bonded neighbour is any atom within about 1.3 times the sum of the covalent radii, which at a saddle can be a mere contact. Energies count from the surface before the step, with any arriving gas far away. Stiff vibrations are the harmonic ones above 1300 cm⁻¹, of the atoms around the reacting bonds alone. A slab's gap and edges are those of the whole thin slab at its k-points, surface states and underside included, so they aren't the material's own. Where a molecule has no bound empty level, its LUMO is a state of its box. The dipole is the whole cell's, and is positive where its positive end is on top. Bader's charges are from VASP's smooth valence density, in basins that critic2 found, and in tests lay up to 0.23 e from those of our DFT code (about 6% of Si's, and 10% of H's). ", "in_order": [{"state": "the surface before the step", "is": "a minimum", "stiff_vibrations_per_cm": [3336, 3340], "bonded_neighbours_Å": {"Al73": "N79 1.88, N95 1.88, N92 1.88, N68 1.88", "N92": "H110 1.03, Al75 1.88, Al73 1.88, Al86 1.90"}, "bader_charges_e": {"Al73": 2.41, "N92": -2.08}, "gap_eV": {"r²SCAN+rVV10": 5.09, "HSE06-D3(BJ)": 5.85}, "band_edges_from_the_vacuum_eV": {"r²SCAN+rVV10": {"highest_filled": -6.95, "lowest_empty": -1.85}, "HSE06-D3(BJ)": {"highest_filled": -7.55, "lowest_empty": -1.69}}, "dipole_e_Å": -0.01}, {"state": "the arriving gas", "is": "a molecule of HI", "lengths_Å": {"I133–H134": 1.61}, "stiff_vibrations_per_cm": [2345], "bonded_neighbours_Å": {"I133": "H134 1.61", "H134": "I133 1.61"}, "bader_charges_e": {"I133": 0.04, "H134": -0.04}, "homo_lumo_gap_eV": {"r²SCAN+rVV10": 5.61, "HSE06-D3(BJ)": 6.2}}, {"state": "the surface after the step", "is": "a minimum", "energy_eV": -0.93, "lengths_Å": {"N92–H134": 1.03, "I133–H134": 2.69, "Al73–I133": 4.22}, "stiff_vibrations_per_cm": [2595, 3209, 3304], "bonded_neighbours_Å": {"Al73": "N95 1.87, N92 1.88, N68 1.88, N79 1.89", "N92": "H134 1.03, Al75 1.87, Al73 1.88, Al86 1.90", "I133": "none", "H134": "N92 1.03"}, "bader_charges_e": {"Al73": 2.41, "N92": -2.1, "I133": -0.67, "H134": 0.45, "sum over the atoms from the gas": -0.22}, "gap_eV": {"r²SCAN+rVV10": 3.73, "HSE06-D3(BJ)": 4.32}, "band_edges_from_the_vacuum_eV": {"r²SCAN+rVV10": {"highest_filled": -6.49, "lowest_empty": -2.75}, "HSE06-D3(BJ)": {"highest_filled": -6.92, "lowest_empty": -2.61}}, "dipole_e_Å": -0.49, "other_bonds_since_the_reactants": "O97–H110 formed, and N92–H110 parted"}]}, "structures": {"about": "Positions in Å of the reacting groups and the atoms that hold them, with the vacuum along +z. The minima and saddles are r²SCAN+rVV10's. The slab is periodic in its plane, so two bonded atoms may be printed a cell apart.", "the surface before the step": "N68 -2.07 3.87 14.45; Al73 -2.35 4.41 16.23; Al75 0.38 5.87 16.23; N79 -3.24 6.06 16.24; Al86 0.21 2.90 17.16; N92 -0.68 4.57 17.07; N95 -3.42 3.11 17.07; H110 -0.88 4.92 18.02", "the surface after the step": "N68 -2.07 3.87 14.46; Al73 -2.34 4.39 16.25; Al75 0.39 5.86 16.23; N79 -3.22 6.06 16.30; Al86 0.22 2.88 17.16; N92 -0.67 4.56 17.08; N95 -3.42 3.11 17.08; H110 -1.84 6.29 19.44; I133 -2.03 4.31 20.46; H134 -0.85 4.76 18.08"}, "notes_on_the_results": {"doubts": ["By the surface after the step, N92–H110 parted too. The search didn't ask for that, and the energies include it."]}, "run_times": ["search for the step's paths with the learned potential PET-MAD and D3(BJ), 2 runs (134 atoms): 6,684 to 6,859 s each on 16 vCPUs (AMD EPYC, Intel Xeon).", "starts for a second search with the learned potential PET-MAD and D3(BJ), 2 runs (134 atoms): 338 to 349 s each on 8 vCPUs (AMD EPYC).", "searches for saddles and their ends with a learned potential, and not DFT, 2 runs (134 atoms): 112 to 198 s each on one shared H100.", "search for the lowest product with the learned potential PET-MAD and D3(BJ) (134 atoms): 504 s on 16 vCPUs (AMD EPYC).", "r²SCAN+rVV10 relaxation in VASP, with the learned potential PET-MAD choosing the steps, 2 runs (132 to 134 atoms): 171 to 570 s each on 32 vCPUs (AMD EPYC, Intel Xeon).", "r²SCAN+rVV10 single point in VASP, after a rough start in RPBE, 2 runs (132 to 134 atoms): 218 to 388 s each on 32 vCPUs (AMD EPYC, Intel Xeon).", "r²SCAN+rVV10 relaxation of a molecule in VASP, with the learned potential PET-MAD choosing the steps (2 atoms): 52 s on 8 vCPUs (AMD EPYC).", "r²SCAN+rVV10 single point of a molecule in VASP, after a rough start in RPBE (2 atoms): 125 s on 8 vCPUs (AMD EPYC).", "rev-vdW-DF2 single point of a molecule in VASP, after a rough start in RPBE (2 atoms): 33 s on 8 vCPUs (AMD EPYC).", "RPBE single point of a molecule in VASP, after a rough start in RPBE (2 atoms): 17 s on 8 vCPUs (AMD EPYC).", "HSE06-D3(BJ) single point of a molecule in VASP, after a rough start in RPBE (2 atoms): 26 s on 8 vCPUs (AMD EPYC).", "rev-vdW-DF2 single point in VASP, after a rough start in RPBE, 2 runs (132 to 134 atoms): 162 to 414 s each on 16 vCPUs (AMD EPYC, Intel Xeon).", "RPBE single point in VASP, after a rough start in RPBE, 2 runs (132 to 134 atoms): 127 to 135 s each on 16 vCPUs (AMD EPYC, Intel Xeon).", "HSE06-D3(BJ) single point in VASP, after a rough start in RPBE, 2 runs (132 to 134 atoms): 353 to 443 s each on 32 vCPUs (AMD EPYC).", "r²SCAN+rVV10 force constants by finite differences in VASP, 2 runs (132 to 134 atoms): 3,324 to 3,854 s each on 32 vCPUs (AMD EPYC).", "r²SCAN+rVV10 force constants by finite differences in VASP (2 atoms): 300 s on 8 vCPUs (AMD EPYC)."]}